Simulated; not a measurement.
{"film": "amorphous In–Ga oxide (In:Ga = 1:2)", "defect": "one F in place of an O", "series": "F atoms in place of O in amorphous In–Ga oxide (In:Ga = 1:2), from site to site", "method": "Plane-wave PAW DFT in our DFT code, at the one k-point (¼, ¼, ¼) and at the film's own fixed lattice. r²SCAN found the structures, with the middle of a smooth cutoff at 330 eV in the searches and then at 540 eV. HSE06, DD-PBE0 and HISS are single points at those structures, at 510 eV. DD-PBE0 has 1/ε∞ = 0.284 of exact exchange, by the film's calculated ε∞, and HISS is a double range-separated hybrid. An even number of electrons was relaxed without spin, and then tested for a lower magnetic state in r²SCAN, but not in the hybrids. \"HSE06, relaxed\" is no single point, but has each structure converged again in HSE06. At each charge DFT relaxed starting structures about the site. Where a first round of those gave a form of the wanted sort, with an even number of electrons, a learned potential proposed more. The lowest form of that sort was taken, which needn't be the lowest in the cell. Where hops were searched, it then settled, step by step, into any lower minimum that it reaches with its charge kept, either over less than 0.2 eV or, if that minimum is no hop away, by a way no higher than its lowest hop. The film wasn't annealed about it. At +1 it's the ion F⁻ at the chosen O's site, or within 2.5 Å of it. At −1, r²SCAN searched for a form that traps two further electrons on metals, of which one lies within 4.2 Å of that site or of the ion. Where there is none, or the level (+1/−1) lies over the conduction edge, it's a shallow donor as far as this search shows, and any such trap is at most metastable. Its starts had the ion at or beside its site, so that form and level are for an ion that has had no time to diffuse away. Parting into a neutral vacancy and a distant ion is often lower, and is estimated apart, where both were calculated. That adds the vacancy's formation energy to that of the added ion that is its cell's lowest in r²SCAN, with no interaction or barrier. Charge 0 wasn't searched, since all three traps of one electron that we tested gave it to the band in a larger cell. A formation energy has the Fermi level at the same method's conduction edge, counts F from ½F₂ and O from ½O₂ at rest, and has Kumagai and Oba's correction for a charge's images. A level (q/q′) is the Fermi level at which those charges' lowest forms tie. Unless they say otherwise, levels are counted from the same method's conduction edge in the perfect cell, with its atoms at rest, so a positive one is in the band. The valence edge is that cell's highest filled level, and a level under it means that the holes would rather be in the band. Two charges' forms may lie at different places, and what is calculated from both then includes the energy of that move. The edges are from a 2×2×2 mesh through Γ. Electrons that spread over more than a quarter of the atoms are the band's, and give no value. Atoms' charges and spins, lengths and harmonic wavenumbers are r²SCAN's, the last with all but the defect's own atoms held. A free energy adds the ideal gases, those atoms' modes and an O₂'s spin states, less the chosen O's three modes for each O of the film that those atoms include or replace, and no other change in the film's vibrations or edges. To see whether the glass itself had relaxed, each of r²SCAN's forms was undone and relaxed, which can miss a gain. A form one hop away wasn't, and may include one. It's the end of a hop that was recorded, and others may end lower. In, Ga and Zn count as bonded to O, F or N within 2.65, 2.35 and 2.5 Å, and to Cl within 0.35 more. Two anions are bonded within 2.1 Å, or 2.3 with Cl. A metal's count of O leaves out an added O₂. Its bond to O is broken or made if it passes that length by 0.15 Å on both sides. Coordinates are in Å from the middle of the defect's anions, or from the O that has most of a lone hole, as are a form's distances to the chosen site and to other forms. The film's change leaves out any atom that is added or taken out, with its bonds.", "film's_making": "The film is modelled by 8 cubic, periodic and stoichiometric cells of 180 atoms, with no surface and no hydrogen of their own. A learned potential cooled each from a melt, at 10 K/ps from 1,900 to 700 K, at no pressure. r²SCAN relaxed the cells to zero pressure, though a cube keeps a shear stress of about 1 GPa, and aged them: it put a vacancy (neutral, and +2) or a proton at each O, or a hydride beside each metal atom, relaxed, undid that and relaxed again, and kept any form that was over 0.04 eV lower with no O–O or metal–metal bond. A wider search can still find lower ones. A sputtered or ALD film isn't made so, and its structure may differ.", "known_errors": "At 30 sites of ten such defects in three compositions, r²SCAN's search was repeated with up to twice the starts and other random shakes. Of their 55 forms, 51 kept their energy within 0.05 eV. The other four differed by 0.3 to 0.5 eV (20 to 35% of r²SCAN's mean gap), two each way, so a search can miss a lower form. The two that fell were among the five traps beside F or Cl, so the level (+1/−1) may well be too high, there by 0.15 eV. In cells four times as large, relaxed again in r²SCAN at the lower cutoff and with no new search, 55 formation energies moved by 0.13 eV, and 39 levels by 0.12 (root mean squares; both about 9% of that gap). Those of charged added O, of two holes and of two trapped electrons moved by up to 0.5. At the same structures, 16 r²SCAN levels differed in VASP by 0.04 eV, and 47 formation energies by 0.08 (root mean squares; 3 and 6% of that gap). From each method's conduction edge, 27 two-electron levels of added O, and of N, F or Cl in an O's place, lay on average 0.60 eV higher in r²SCAN than in the RPA with G₀W₀'s edge, and 0.42 higher in HSE06 (20 and 14% of G₀W₀'s gap). DD-PBE0's and HISS's differed from the RPA's by 2 and 4% of it (root mean squares).", "lab_check": "No energy or level of this defect in an amorphous film was compared with a measurement, so those and their trends with composition are unchecked. In crystals, the enthalpies of making ZnF₂ and GaF₃ from their metals' oxides and F₂, with O₂ given off, were compared with measured ones, at 298 K and with r²SCAN's harmonic modes. HSE06's were 2.5% off (0.05 eV for each F; a root mean square), within our bar of 0.2 eV, r²SCAN's and DD-PBE0's 3%, and HISS's 6%. In crystalline In₂O₃ and ZnO, r²SCAN's search found no form that traps further electrons. That agrees with measured films of In₂O₃ and (Mg,Zn)O, in which F is a shallow donor, though most of their F gives no carrier. HSE06's gap of amorphous InGaZnO₄ is 21% under measured ones, and DD-PBE0's and HISS's are 8 to 9% over.", "cell": {"atoms": "In24 Ga48 O108", "side_Å": 13.02, "film's_density_g/cm³": 5.82}, "site": "cell 1, site 140 (In2Ga), an O that was chosen at random, apart from its cell's others, though its defect then led to a lower form of the cell", "that_O_in_the_perfect_film": {"its_metals_(and_how_many_O_each_has)": "Ga at 1.94 Å (6 O), In at 2.11 Å (6 O), In at 2.15 Å (7 O)", "Bader_charge_e": -1.29, "electron's_potential_energy_over_the_mean_at_O_eV": 0.64, "atoms_within_3.5_Å_of_it_xyz": "O 0.00 0.00 0.00; Ga -0.67 -0.87 -1.60; In 0.10 -1.57 1.41; In 1.97 0.85 0.06; Ga -2.18 0.16 0.90; O -2.19 -1.26 -0.28; O 0.32 -2.51 -0.90; O -1.47 1.05 -2.08; O 1.53 -0.13 2.31; O -1.51 -0.70 2.39; O -1.95 1.99 0.88; O 0.72 -0.37 -2.85; O 2.75 -0.97 -0.73; O 1.55 2.04 -1.61; Ga 0.21 1.57 -2.84; O 1.92 2.50 1.47; In -1.59 2.97 -0.88"}, "cell's_gap_eV": {"r²SCAN": 1.77, "HSE06": 2.86, "DD-PBE0": 3.9, "HISS": 3.88, "HSE06, relaxed": 2.93}, "calculated_static_permittivity_in_the_correction": 12.8, "charges": [{"charge": "+1", "starting_structures": "21", "it_is": "a fluoride ion", "its_anions": [{"atom": "F", "its_metals_(and_how_many_O_each_has)": "Ga at 2.06 Å (5 O), In at 2.23 Å (6 O), In at 2.27 Å (5 O)", "Bader_charge_e": -0.8}], "from_the_chosen_site_Å": 0.18, "film's_change": {"furthest_move": "O by 0.62 Å", "move_over_0.5_Å": "1 O", "bonds_broken": "2 Ga–O", "bonds_made": "1 Ga–O"}, "atoms_within_3.5_Å_xyz": "F 0.00 0.00 0.00; Ga -0.83 -0.97 -1.61; In 2.06 0.82 0.15; In -0.02 -1.72 1.48; O -2.23 -1.25 -0.24; O 0.14 -2.54 -0.64; O 1.43 -0.18 2.23; Ga -2.47 0.06 1.02; O -1.47 0.93 -2.07; O 1.47 1.69 -1.68; O 0.79 -1.01 -2.60; O 2.66 -1.08 -0.54; O -2.06 1.85 0.96; O -1.56 -0.73 2.39; Ga 0.06 1.73 -2.83; O 1.80 2.45 1.53; Ga 1.90 -2.41 -1.52; In -1.74 2.93 -0.75", "its_own_atoms'_wavenumbers_cm⁻¹": [377, 310, 259], "formation_energy_eV": {"r²SCAN": -1.42, "HSE06": -1.18, "DD-PBE0": -0.77, "HISS": -0.91, "HSE06, relaxed": -1.09}, "of_which_the_images'_correction_in_r²SCAN_eV": 0.11, "to_add_for_a_free_energy_eV": {"against": "1 bar of F₂ and 0.2 bar of O₂", "250 °C": -0.09}}, {"charge": "−1", "starting_structures": "46, of which 36 shared their charge with a band, or had no bond to hold it", "it_is": "a fluoride ion, with two electrons trapped near it", "its_anions": [{"atom": "F", "its_metals_(and_how_many_O_each_has)": "Ga at 2.08 Å (5 O), In at 2.19 Å (6 O), In at 2.25 Å (5 O)", "Bader_charge_e": -0.81}], "trapped_electrons": {"of_the_highest_filled_level": "Ga with 3 O has 19% (and gains 0.57 e), In with 3 O has 18% (and gains 0.62 e)", "closest_of_those_metals": "Ga–In at 2.62 Å, against 3.38 in the perfect film"}, "from_the_chosen_site_Å": 0.27, "film's_change": {"furthest_move": "O by 2.15 Å", "move_over_0.5_Å": "6 O, 1 In and 1 Ga", "bonds_broken": "2 In–O and 7 Ga–O", "bonds_made": "1 In–O and 3 Ga–O"}, "atoms_within_3.5_Å_xyz": "F 0.00 0.00 0.00; Ga -0.89 -0.98 -1.61; In 2.03 0.81 0.18; In -0.18 -1.66 1.51; O -2.28 -1.21 -0.17; O 0.06 -2.52 -0.62; O 1.35 -0.19 2.24; Ga -2.51 0.28 0.98; O -1.45 0.82 -2.14; O 1.39 1.70 -1.64; O 0.75 -1.04 -2.58; O 2.63 -1.07 -0.53; O -1.62 -0.52 2.40; In -1.60 2.51 -0.07; Ga 0.00 1.75 -2.85; Ga 1.82 -2.39 -1.49; O 1.98 2.37 1.58", "its_own_atoms'_wavenumbers_cm⁻¹": [390, 321, 249], "trapped_electrons'_Kohn–Sham_level_from_the_conduction_edge_eV": {"r²SCAN": -0.76, "HSE06": -1.45, "DD-PBE0": -2.39, "HISS": -2.11, "HSE06, relaxed": -1.55}, "formation_energy_eV": {"r²SCAN": 0.81, "HSE06": 0.54, "DD-PBE0": 0.06, "HISS": -0.04, "HSE06, relaxed": 0.49}, "of_which_the_images'_correction_in_r²SCAN_eV": 0.09, "to_add_for_a_free_energy_eV": {"against": "1 bar of F₂ and 0.2 bar of O₂"}}], "between_the_charges'_forms_in_r²SCAN_Å": {"+1 and −1": 0.1}, "levels_from_the_conduction_edge_eV": {"(+1/−1)": {"r²SCAN": 1.12, "HSE06": 0.86, "DD-PBE0": 0.42, "HISS": 0.44, "HSE06, relaxed": 0.79}}, "stablest_of_these_charges_at_the_conduction_edge,_before_any_hop": {"r²SCAN": "+1", "HSE06": "+1", "DD-PBE0": "+1", "HISS": "+1", "HSE06, relaxed": "+1"}, "those_methods_agree_on_it": true, "notes": ["Adding this defect and undoing it lowered the cell by 0.28 eV in r²SCAN, so the search began again from the lower cell, in which the chosen O may have moved, and all values are counted from that.", "In r²SCAN, HSE06, DD-PBE0, HISS and relaxed HSE06 it's a shallow donor here, unless the ion can leave its site behind, and this form at −1 is at most metastable."], "note_on_the_runs": "A run of rough relaxations has up to four, with the time of all and the steps of the longest.", "run_times": ["rough r²SCAN relaxations of a search, in our DFT code, 74 runs (180 atoms): 62 to 3,132 s each on 4 vCPUs (AMD EPYC, Intel Xeon).", "relaxations with a learned potential, and not DFT, 2 runs (180 atoms): 3 to 7 s each on one shared H100.", "r²SCAN relaxation and single point, in our DFT code, 8 runs (180 atoms): 230 to 1,070 s each on 8 vCPUs (AMD EPYC, Intel Xeon).", "single points in HSE06, DD-PBE0, HISS, with the search for lower states, in our DFT code, 5 runs (180 atoms): 40 to 52 s each on one H100.", "HSE06 relaxation and single point, in our DFT code, 5 runs (180 atoms): 23 to 31 s each on one H100.", "r²SCAN force constants by finite differences, in our DFT code, 6 runs (180 atoms): 216 to 416 s each on 8 vCPUs (AMD EPYC, Intel Xeon).", "the molecule F₂ in each method, with its modes, in our DFT code (2 atoms): 392 s on 8 vCPUs (Intel Xeon).", "the molecule O₂ in each method, in our DFT code (2 atoms): 44 s on one H200.", "rough r²SCAN relaxations of a search, in our DFT code (180 atoms): 9 s on one H200.", "single points in r²SCAN, HSE06, DD-PBE0, HISS, with the search for lower states, in our DFT code (180 atoms): 151 s on one H100.", "single points in HSE06, with the search for lower states, in our DFT code (180 atoms): 39 s on one H100.", "r²SCAN relaxation and single point, in our DFT code (180 atoms): 16 s on one H200."]}